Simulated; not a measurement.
{"formula": "CaCdUF8", "space_group": "I-4m2", "property": "relaxed structure and formation energy", "method": {"name": "r²SCAN+U (U = 1 eV on uranium)", "program": "dft", "known_error": "On oxides and halides of Ce and uranium in our tests, it missed measured formation enthalpies by 0.04 eV per atom on average."}, "notes": ["A learned potential took the relaxation's first steps, and DFT finished it. No distortion of lower symmetry was looked for, except any that an order of spins or orbitals brings, so the crystal may be unstable against one.", "The values with spin–orbit coupling rest on a further run, with no atom moved and the spins started along c. All the others leave it out.", "The hull is built from a list of measured and predicted phases of these elements, in the same method. Most of those were relaxed by a learned potential and then loosely by DFT, which in a few left the potential's cell as it was.", "The energies of the metals with a U, and of O₂, F₂ and Cl₂, each have a shift that is fitted to measured formation enthalpies.", "In our tests on fluorides of Cr and Co, the method favoured the metal's higher valence by about 0.2 eV per metal atom, which bears on the energy above the hull.", "Our list of phases has no other structure of this formula, so none was compared.", "The moments on uranium are the spins alone, without the orbital moment, which opposes the spin and is usually as large or larger. The real moments on uranium, and their order, may be quite different, or they may vanish.", "Uranium has no stable isotope, so this crystal is radioactive.", "The formation energy isn't corrected for spin–orbit coupling.", "In our tests on UO₂, CeO₂ and CeF₃, the gap in r²SCAN+U was about 1 to 3 eV too narrow (against the measured gaps in Chen and Kaltsoyannis, J. Phys. Chem. C 126, 11426, 2022; Lukens et al., Chemical Science, 2023; and Itoh et al., Journal of Luminescence, 2009).", "r²SCAN+U can choose the wrong magnetic order, or give one to a crystal that really has none."], "caution": "Some of these results are doubtful; see the notes after them.", "structure": {"cell": {"a": 5.463, "c": 10.994}, "sites": [["Ca", "2a", 0, 0, 0], ["Cd", "2c", 0, 0.5, 0.25], ["U", "2d", 0, 0.5, 0.75], ["F", "16j", 0.2347, 0.2425, 0.8663]], "relaxed_in": "r²SCAN+U (U = 1 eV on uranium)", "before_relaxation": {"source": "a calculated one, made by putting other elements into a structure from the Materials Project or the Crystallography Open Database and relaxing it with the learned potential PET-OMat", "space_group": "I-4m2", "cell": {"a": 5.52, "c": 11.156}, "sites": [["Ca", "2a", 0, 0, 0], ["Cd", "2c", 0, 0.5, 0.25], ["U", "2d", 0, 0.5, 0.75], ["F", "16j", 0.2324, 0.2449, 0.8659]]}}, "values": {"formation_energy_eV_per_atom": -3.616, "energy_above_hull_meV_per_atom": 79, "band_gap_eV": 1.86, "gap_is_direct": false, "least_direct_gap_eV": 1.9, "density_g_per_cm3": 5.49, "volume_Å3_per_atom": 14.91, "magnetic_order": "ferromagnetic", "kind_of_order_is_decided_in_this_method": false, "net_moment_μB_per_formula_unit": 2.0, "band_gap_with_spin_orbit_eV": 1.81, "dimensions_of_bonding": 3, "is_polar": false, "nearest_neighbours_Å": {"U–F": 2.29, "Cd–F": 2.34, "Ca–F": 2.36}, "neighbours": {"Ca": "8 F at 2.36 Å [CaF₈ cube]", "Cd": "8 F at 2.34 Å [CdF₈ cube]", "U": "8 F at 2.29 Å [UF₈ cube]", "F": "1 U at 2.29 Å, 1 Cd at 2.34 Å and 1 Ca at 2.36 Å"}, "shortest_distances_of_other_pairs_Å": {"Cd–U": 3.86, "Ca–Cd": 3.87, "Ca–U": 3.87}, "lowest_mixture_of_other_formulas": [{"formula": "CaUF6", "space_group": "Pmn2_1", "share_of_atoms": 0.727, "formation_energy_eV_per_atom": -4.14, "structure_is_from": "our own calculations"}, {"formula": "CdF2", "space_group": "Fm-3m", "share_of_atoms": 0.273, "formation_energy_eV_per_atom": -2.509, "structure_is_from": "the Materials Project"}], "energy_above_that_mixture_meV_per_atom": 79}, "notes_on_the_results": {"notes": ["The lowest orders that were compared lie within 1 meV per magnetic atom of each other, so in this method the crystal would order only below about 10 K, if at all, unless other pairs of spins couple more strongly.", "Through its 8 F, Ca shares edges with 4 Cd and 4 U. Through its 8 F, Cd shares edges with 4 Ca and 4 U. Through its 8 F, U shares edges with 4 Ca and 4 Cd.", "The formation energy is relative to fcc Ca, hcp Cd, uranium's fitted energy and F₂'s fitted energy.", "The magnetic order is undecided, since the lowest states are too close to rank with confidence.", "Occupations of the f shells' natural orbitals, out of 1 for each spin, with U = 1 eV on uranium: U, majority 0.99 × 2, 0.10, 0.05 × 4 and minority 0.10, 0.05 × 2, 0.04 × 2, 0.03 × 2. These 5f orbitals are found without spin–orbit coupling, which would mix them, so the real states are combinations of them.", "The electrons with a U may settle in several states, and this is the lowest that a search found in this cell.", "The band gap is indirect, from the zone-boundary point k = (0.5, 0, 0.5) to Γ. Both edges of the gap belong to the majority spin. The least direct gap within one spin lies at the zone-boundary point k = (0.5, 0, 0.5). Here k is in the reciprocal axes of the conventional cell."]}, "run_times": {"relaxation_and_ground_state": ["r²SCAN+U single point, 13 runs: from 10 s (11 atoms, 32 k-points, spin-polarised, light settings) to 86 s (22 atoms, 32 k-points, spin-polarised, light settings) on 4 vCPUs (Intel Xeon), summing to 9.1 min.", "r²SCAN+U single point (22 atoms, 128 k-points, spin-polarised): 89 s on 16 vCPUs (Intel Xeon).", "r²SCAN+U search for the lowest filling of the orbitals, 2 runs (11 atoms, 16 k-points, spin-polarised, light settings): 14 to 38 s each on 4 vCPUs (Intel Xeon).", "r²SCAN+U relaxation (11 atoms, 75 k-points, spin-polarised, 5 steps): 1.9 min on 4 vCPUs (Intel Xeon).", "r²SCAN+U single point with band energies, 2 runs (11 atoms, 256 k-points, spin-polarised): 32 s (bands at 62 k-points) and 38 s (bands at 48 k-points) on 16 vCPUs (Intel Xeon).", "r²SCAN+U single point with band energies (11 atoms, 36 k-points, bands at 13 k-points, spin-polarised): 21 s on 4 vCPUs (Intel Xeon).", "r²SCAN+U+SOC single point with band energies (11 atoms, 36 k-points, bands at 13 k-points): 2.5 min on 4 vCPUs (Intel Xeon).", "Together these used 1.7 vCPU-hours."]}}